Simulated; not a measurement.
{"film": "amorphous In–Ga–Zn oxide (In:Ga:Zn = 1:4:1)", "defect": "one added H", "series": "Added H atoms in amorphous In–Ga–Zn oxide (In:Ga:Zn = 1:4:1), from site to site", "method": "Plane-wave PAW DFT in our DFT code, at the one k-point (¼, ¼, ¼) and at the film's own fixed lattice. r²SCAN found the structures, with the middle of a smooth cutoff at 330 eV in the searches and then at 540 eV. HSE06, DD-PBE0 and HISS are single points at those structures, at 510 eV. DD-PBE0 has 1/ε∞ = 0.294 of exact exchange, by the film's calculated ε∞, and HISS is a double range-separated hybrid. An even number of electrons was relaxed without spin, and then tested for a lower magnetic state in r²SCAN, but in the hybrids only at saddles with a narrow gap. \"HSE06, relaxed\" is no single point, but has each structure converged again in HSE06. At each charge DFT relaxed starting structures about the site, and for a full shell that stayed there a learned potential proposed more. The lowest form at the site was taken, which needn't be the lowest in the cell. Where hops were searched, it then settled, step by step, into any lower minimum that it reaches with its electrons kept, either over less than 0.2 eV or, if that minimum is no hop away, by a way no higher than its lowest hop. Values are for the settled form unless they say otherwise. H was searched throughout one sphere, of radius 3.5 Å about an O, so its forms lie at different places. At +1 it's a hydroxyl. At −1 it was searched as H⁻ on metal, and separately as a hydroxyl beside two electrons that metals trap within 4.2 Å of the H, and a level takes the lower of those in each method unless it says otherwise. That second search mostly began by drawing two metals together as the O between them made way. It had no learned potential, hops or settling, so how fast its form arises is unknown, and charge 0 wasn't started from it. A formation energy has the Fermi level at the conduction edge, counts O from ½O₂ and H from ½H₂ at rest, and has Kumagai and Oba's correction for a charge's images. A level (q/q′) is the Fermi level at which those charges tie. Levels are counted from the same method's conduction edge in the perfect cell, with its atoms at rest, so a negative one is in the gap and a positive one in the band. That edge is at Γ, from a 2×2×2 mesh. Electrons that spread over more than a quarter of the atoms are the band's, and give no value. Atoms' shares and charges, lengths and harmonic wavenumbers are r²SCAN's. A free energy adds the ideal gas and three modes for each atom that comes or goes, and no other change in the film's vibrations or edges. To see whether the glass itself had relaxed, each full shell's form was undone, with any missing O put back in the best of up to 25 holes. A form one hop away wasn't, and may include such a gain. It's the end of one of the lowest few hops, and others may end lower. In, Ga and Zn count as bonded to O within 2.65, 2.35 and 2.5 Å, and to H within 2.45, 2.2 and 2.25. A bond to O is broken or made if it passes that by 0.15 Å on both sides. Coordinates are in Å from the O, the vacant site, the H or the middle of two H.", "film's_making": "The film is modelled by 8 cubic, periodic and stoichiometric cells of 174 atoms, with no surface and no hydrogen of their own. A learned potential cooled each from a melt, at 10 K/ps from 1,900 to 700 K, at no pressure. r²SCAN relaxed the cells to zero pressure, though a cube keeps a shear stress of about 1 GPa, and aged them: it put a vacancy (neutral, and +2) or a proton at each O, or a hydride beside each metal atom, relaxed, undid that and relaxed again, and kept any form that was over 0.04 eV lower with no O–O or metal–metal bond. A wider search can still find lower ones. A sputtered or ALD film isn't made so, and its structure may differ.", "known_errors": "At 34 sites r²SCAN's search was repeated with twice the effort and another seed. Of their 60 forms, 49 kept their energy within 0.05 eV. Seven came out lower, by up to 0.4 eV (about 30% of r²SCAN's gap), and four higher, by up to 0.75. Forms in five compositions were relaxed again in cells eight times as large, in r²SCAN at the lower cutoff and with no new search. Some bare vacancies then gave their electrons to the band, and fell by 0.4 to 1.5 eV (30% of r²SCAN's gap or more), so the small cell can hold forms that a film wouldn't. They were all three neutral ones whose filled level lay within 0.3 eV of the conduction edge, three of 13 from there to 0.7, and seven of nine at +1 within 0.6, but none of 13 deeper forms. With electrons kept at the defect, 39 levels moved by 0.05 eV (root mean square; 4% of that gap), and 81 formation energies by 0.06, but 20 others, in which more than five atoms move over 0.5 Å, by 0.18 (15%). At the same structures, 16 r²SCAN levels differed in VASP by 0.04 eV, and 40 formation energies by 0.07 (root mean squares; 3 and 5% of the gap). From each method's conduction edge, 29 levels lay on average 0.57 eV higher in r²SCAN than in the RPA with G₀W₀'s edge, and 0.40 higher in HSE06 (19 and 14% of G₀W₀'s gap). DD-PBE0's and HISS's differed from the RPA's by 2 and 5% of it (root mean squares), though their gaps are 17% wider. Those tests were made before the hydroxyl was searched at −1. With about twice the starts its energy stayed within 0.05 eV at 17 of 24 sites, fell at six, by up to 0.3 eV (about 25% of r²SCAN's gap), and rose at one, by 0.4. A site then also starts from the whole cell's other minima, which lowered about one in eight, by a median of 0.3 eV and up to 1.2. Others may be missed by as much. In cells eight times as large, 20 forms with two electrons trapped beside one H were relaxed again too. Five of the nine whose filled level lay over r²SCAN's conduction edge or within 0.3 eV of it gave them to the band, but none of 11 deeper ones. With their electrons kept, their levels moved by 0.05 eV (root mean square; 3% of r²SCAN's gap). With the hydroxyl, 13 r²SCAN levels differed in VASP by 0.02 eV (2% of the gap), and 11 lay on average 0.57 eV over the RPA's, HSE06's 0.36 over, DD-PBE0's 0.04 under and HISS's 0.06 over (19, 12, 1 and 2% of G₀W₀'s gap). The correction for images puts its whole charge at the H, which by a model of two point charges lowers its level by about 0.02 eV.", "lab_check": "We found no measured thermodynamic level or formation energy of this defect in an amorphous film, so those and their trends with composition are unchecked. r²SCAN and HSE06 make H a shallow donor in crystalline ZnO, In₂O₃ and β-Ga₂O₃, as H or muonium is observed to be, while DD-PBE0 and HISS put its (+1/−1) level 0.3 eV under β-Ga₂O₃'s conduction edge. In dense amorphous InGaZnO₄ each method makes the lowest H⁺ stabler than the lowest H⁻ up to the conduction edge, in all eight cells, and in HSE06 no neutral atom was stable at any of 58 sites, as measured carriers and muons imply. A hydroxyl beside two trapped electrons, which was searched after that check, is stabler than the cell's lowest H⁺ at the edge in one of them in DD-PBE0 and HISS, and in none in r²SCAN or HSE06. With no bar set, H⁻'s filled level there (at the 50 or so sites where it stood out from the valence band) was on average 27% shallower in HSE06 than a measured state that grows with H but may be OH's, and 3 to 6% deeper in HISS and DD-PBE0. Five of hydrogen's harmonic wavenumbers in crystalline ZnO and In₂O₃ were 5.3% from measured ones in r²SCAN (root mean square, with the stretches' anharmonicity taken out), which just misses our bar of 5%. HSE06's gap of amorphous InGaZnO₄ is 21% under measured ones, and DD-PBE0's and HISS's are 8 to 9% over.", "cell": {"atoms": "In12 Ga48 Zn12 O102", "side_Å": 13.08, "film's_density_g/cm³": 5.53}, "site": "cell 6, site 131, an O that was chosen at random, apart from its cell's others", "cell's_gap_eV": {"r²SCAN": 1.68, "HSE06": 2.82, "DD-PBE0": 3.96, "HISS": 3.75, "HSE06, relaxed": 2.9}, "calculated_static_permittivity_in_the_correction": 11.9, "charges": [{"charge": "+1", "starting_structures": "60, of which 14 went to another place or bonding", "hydrogen_is": "a hydroxyl", "hydrogen": [{"nearest_O_Å": 0.973, "next_O_Å": 2.01, "between_those_O_Å": 2.79, "nearest_O's_metals": "Ga at 1.87 Å (4 O), In at 2.24 Å (6 O), Zn at 2.49 Å (4 O)", "Bader_charge_e": 0.61}], "from_the_chosen_site_Å": 3.32, "film's_change": {"furthest_move": "Zn by 0.27 Å"}, "atoms_within_3.5_Å_xyz": "H 0.00 0.00 0.00; O 0.36 0.57 0.70; O -0.45 0.26 -1.94; Ga -0.88 1.95 0.89; O -0.17 -2.16 0.83; Ga 1.19 -0.66 -2.25; In 0.91 -0.82 2.37; O 2.47 0.45 -1.53; Zn 2.37 1.75 -0.17; O -0.96 2.84 -0.70; Ga -1.80 -0.93 -2.43; O 1.83 -2.25 -1.42; Ga -0.74 2.10 -2.38; Ga 1.42 -2.95 0.26; O -2.53 1.51 1.65; Ga -1.91 -2.57 1.16; O -1.09 -2.54 -2.08; O -2.94 -1.11 1.48", "H's_wavenumbers_cm⁻¹": [3600, 1043, 643], "formation_energy_eV": {"r²SCAN": -0.08, "HSE06": 0.12, "DD-PBE0": 0.57, "HISS": 0.4, "HSE06, relaxed": 0.15}, "of_which_the_images'_correction_in_r²SCAN_eV": 0.13, "a_lower_form_one_hop_away": {"hop": "the proton moves to another O", "barrier_in_r²SCAN_eV": 0.76, "formation_energy_eV": {"r²SCAN": -0.62, "HSE06": -0.41, "DD-PBE0": 0.04, "HISS": -0.14, "HSE06, relaxed": -0.37}}}, {"charge": "0", "searched_without": "any start from the hydroxyl beside trapped electrons, which with one electron may be a form too, and the lowest", "starting_structures": "2, of which 1 trapped their charge elsewhere in the film and 1 gave electrons to the conduction band", "no_form": "r²SCAN found none here, and the hybrids weren't tried."}, {"charge": "−1", "searched_as": "H⁻ on metal", "starting_structures": "45, of which 11 went to another place or bonding, 4 gave electrons to the conduction band and 1 trapped their charge elsewhere in the film", "hydrogen_is": "H on metal", "hydrogen": [{"nearest_O_Å": 2.325, "its_metals": "Ga at 1.77 Å (5 O), In at 1.87 Å (5 O), Ga at 2.16 Å (4 O)", "Bader_charge_e": -0.5}], "from_the_chosen_site_Å": 2.31, "film's_change": {"furthest_move": "O by 1.52 Å", "move_over_0.5_Å": "7 O and 4 Ga", "bonds_broken": "1 In–O, 2 Ga–O and 1 Zn–O", "bonds_made": "2 In–O and 4 Ga–O"}, "atoms_within_3.5_Å_xyz": "H 0.00 0.00 0.00; Ga -1.58 0.14 0.78; In 1.51 -1.05 -0.32; Ga -0.11 1.30 -1.72; O -1.85 0.97 -1.03; O -0.54 -0.05 2.40; O 1.32 0.18 -2.20; O 0.48 2.56 -0.45; O -2.22 -1.59 0.13; O 2.66 0.51 0.59; O 0.92 -2.42 1.16; O 0.27 -2.48 -1.62; O -1.61 2.28 1.56; Ga 2.18 2.32 0.49; Ga -1.41 -2.80 -1.00", "H's_wavenumbers_cm⁻¹": [1630, 981, 713], "highest_filled_Kohn–Sham_level_with_over_8%_on_H,_where_near_or_over_the_valence_edge_eV": {"r²SCAN": -1.72, "HSE06": -2.74, "DD-PBE0": -3.85, "HISS": -3.59, "HSE06, relaxed": -2.76}, "formation_energy_eV": {"r²SCAN": 0.54, "HSE06": 0.43, "DD-PBE0": -0.04, "HISS": 0.16, "HSE06, relaxed": 0.39}, "of_which_the_images'_correction_in_r²SCAN_eV": 0.1}, {"charge": "−1", "searched_as": "a hydroxyl beside two trapped electrons", "starting_structures": "98, of which 21 went to another place or bonding, 17 gave electrons to the conduction band and 10 trapped their charge elsewhere in the film. The structure given was relaxed from a minimum of another search in this cell", "hydrogen_is": "a hydroxyl", "hydrogen": [{"nearest_O_Å": 0.993, "next_O_Å": 1.66, "between_those_O_Å": 2.63, "nearest_O's_metals": "In at 2.08 Å (5 O), In at 2.16 Å (5 O)", "Bader_charge_e": 0.63}], "trapped_electrons": {"of_the_highest_filled_level": "In with 3 O has 23% (and gains 0.69 e), Ga with 3 O has 17% (and gains 0.49 e)", "closest_of_those_metals": "In–Ga at 2.54 Å, against 3.01 in the perfect film"}, "from_the_chosen_site_Å": 3.2, "film's_change": {"furthest_move": "O by 2.91 Å", "move_over_0.5_Å": "5 O, 2 Ga and 1 In", "bonds_broken": "2 In–O and 3 Ga–O", "bonds_made": "1 In–O and 4 Ga–O"}, "atoms_within_3.5_Å_xyz": "H 0.00 0.00 0.00; O 0.04 -0.11 0.99; O -0.18 -0.25 -1.63; Ga -2.00 -0.45 -1.68; In 0.34 1.63 2.07; In 0.49 -2.17 1.46; In 1.61 -1.28 -1.96; O 2.66 0.35 -1.01; O 1.20 -2.65 -0.40; O 1.31 2.65 0.56; O -2.99 -0.62 -0.18; O 0.42 2.42 -1.95; Ga 2.17 2.17 -1.10; Ga -0.06 1.05 -3.16", "H's_wavenumbers_cm⁻¹": [3134, 1165, 863], "trapped_electrons'_Kohn–Sham_level_eV": {"r²SCAN": -1.25, "HSE06": -2.0, "DD-PBE0": -3.03, "HISS": -2.64, "HSE06, relaxed": -2.01}, "formation_energy_eV": {"r²SCAN": -0.18, "HSE06": -0.48, "DD-PBE0": -0.98, "HISS": -0.86, "HSE06, relaxed": -0.5}, "of_which_the_images'_correction_in_r²SCAN_eV": 0.09, "relaxed_at_+1,_in_r²SCAN_at_the_lower_cutoff": {"over_the_form_given_at_+1_eV": 0.36, "film's_furthest_atom_from_its_first_place_Å": 2.8}}], "level_(+1/−1)_from_the_conduction_edge_eV": {"r²SCAN": -0.05, "HSE06": -0.3, "DD-PBE0": -0.78, "HISS": -0.63, "HSE06, relaxed": -0.33}, "that_level_with_each_form_at_−1_eV": {"searched as H⁻ on metal": {"r²SCAN": 0.31, "HSE06": 0.15, "DD-PBE0": -0.31, "HISS": -0.12, "HSE06, relaxed": 0.12}, "searched as a hydroxyl beside two trapped electrons": {"r²SCAN": -0.05, "HSE06": -0.3, "DD-PBE0": -0.78, "HISS": -0.63, "HSE06, relaxed": -0.33}}, "that_level_with_the_lower_forms_one_hop_away_eV": {"r²SCAN": 0.22, "HSE06": -0.04, "DD-PBE0": -0.51, "HISS": -0.36, "HSE06, relaxed": -0.07}, "stable_charge_at_the_conduction_edge,_before_any_hop": {"r²SCAN": "−1", "HSE06": "−1", "DD-PBE0": "−1", "HISS": "−1", "HSE06, relaxed": "−1"}, "those_methods_agree_on_it": true, "notes": ["In the first form at −1, the film doesn't go back once the defect is undone, but in r²SCAN stays 0.10 eV over where it began.", "In r²SCAN, the other charge is the stable one after that hop.", "In the second form at −1, the film doesn't go back once the defect is undone, but in r²SCAN stays 1.28 eV over where it began."], "note_on_the_runs": "A run of rough relaxations has up to four, with the time of all and the steps of the longest.", "run_times": ["rough r²SCAN relaxations of a search, in our DFT code, 62 runs (174 to 175 atoms): 75 to 2,255 s each on 4 vCPUs (AMD EPYC, Intel Xeon).", "relaxations with a learned potential, and not DFT, 2 runs (175 atoms): 4 to 6 s each on one shared H100.", "r²SCAN relaxation and single point, in our DFT code, 6 runs (174 to 175 atoms): 164 to 720 s each on 8 vCPUs (AMD EPYC, Intel Xeon).", "single points in HSE06, DD-PBE0, HISS, with the search for lower states, in our DFT code, 3 runs (175 atoms): 41 to 53 s each on one H100.", "HSE06 relaxation and single point, in our DFT code, 3 runs (175 atoms): 24 to 30 s each on one H100.", "r²SCAN force constants by finite differences, in our DFT code, 3 runs (175 atoms): 350 to 373 s each on 8 vCPUs (AMD EPYC).", "the molecule H₂ in each method, in our DFT code (2 atoms): 68 s on one H200.", "single points in HSE06, DD-PBE0, HISS, with the search for lower states, in our DFT code (174 atoms): 970 s on 16 vCPUs (AMD EPYC).", "HSE06 relaxation and single point, in our DFT code (174 atoms): 1,206 s on 16 vCPUs (Intel Xeon).", "single points in r²SCAN, HSE06, DD-PBE0, HISS, with the search for lower states, in our DFT code (174 atoms): 3,591 s on 32 vCPUs (AMD EPYC).", "single points in HSE06, with the search for lower states, in our DFT code (174 atoms): 40 s on one H100."]}